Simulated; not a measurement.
{"formula": "Rb3Nb2Br9", "space_group": "P6_3/mmc", "property": "surface energy and band edges", "of": {"face": "(1 0 -1 1)", "termination": "Br, with Rb at 1.02 Å beneath it as cut"}, "method": {"name": "r²SCAN+rVV10 on a slab", "program": "dft", "known_error": "Magnets with a gap are untested, and on ten faces of other crystals ionisation energies were on average 0.8 eV too low in r²SCAN and 0.4 eV off in HSE06, and up to 1.7 and 1.1 too low."}, "notes": ["The slab was started in the crystal's magnetic order, and no other was tried at the face.", "The band edges are the crystal's own, and leave out the face's states in the gap.", "The moments are sizes, for each element's outermost atoms, however deep those lie. Each is within a sphere whose radius is about 0.4 of its atom's shortest bond, so a change in that bond at the face changes the value by that alone.", "The cut isn't flat, but goes round some atoms.", "The cut breaks 18.2 Rb–Br (3.59 to 3.81 Å) bonds per nm², for the two new faces together.", "The slab's atoms weren't shaken in DFT, so any distortion that orders the orbitals at the face may have been missed. In our tests with a U on six faces whose ions have a choice of orbitals, shaking lowered two surface energies, by 12 and 23%.", "The slab is bare and stoichiometric. A learned potential (PET-OMat) chose its cut and starting positions, from which r²SCAN+rVV10 relaxed it, with its middle held. A reconstruction may have been missed.", "The remaining notes are on the crystal's structure and ground state.", "Without a U, the gap in r²SCAN+rVV10 of a compound with moments on an open d shell can be several times too narrow.", "r²SCAN+rVV10 can choose the wrong magnetic order, or give one to a crystal that really has none."], "caution": "Some of these results are doubtful; see the notes after them.", "structure": {"cell": {"a": 7.578, "c": 17.659}, "sites": [["Rb", "2b", 0, 0, 0.25], ["Rb", "4f", "1/3", "2/3", 0.0706], ["Nb", "4f", "1/3", "2/3", 0.6741], ["Br", "6h", 0.4903, 0.9806, 0.25], ["Br", "12k", 0.17, 0.34, 0.5908]], "relaxed_in": "r²SCAN+rVV10", "starting_structure": "a measured one from the Crystallography Open Database", "slab": {"atoms": 168, "thickness_A": 18.5, "surface_cell": {"a": 15.16, "b": 19.22, "gamma": 78.6}}}, "values": {"surface_energy_J_per_m2": 0.22, "ionisation_energy_eV": 4.59, "electron_affinity_eV": 3.89, "gap_at_face_eV": 0.29, "filled_surface_states_above_valence_top_eV": 0.22, "empty_surface_states_below_conduction_bottom_eV": 0.19, "tensile_surface_stress_averaged_over_directions_N_per_m": -0.1, "outer_atoms_move_out_from_slab_middle_A": {"Br": -0.08}, "moment_within_spheres_of_topmost_atoms_μB": {"Nb": 0.53}, "their_moment_within_spheres_in_the_crystal_μB": {"Nb": 0.59}}, "ground_state": {"method": "r²SCAN+rVV10", "program": "dft", "energy_above_hull_meV_per_atom": 0, "magnetic_order": "antiferromagnetic"}, "notes_on_the_results": {"notes": ["Those differ slightly, which adds to the error of any difference between the runs, and can by itself fail a check.", "A calculation of the band edges in HSE06 failed."]}, "run_times": {"this_property": ["The learned potential PET-OMat, first guess at the structure, which DFT may not use (56 atoms): 9 s on 4 vCPUs (AMD EPYC).", "The learned potential PET-OMat, screening and relaxations of candidate slabs, 5 runs: from 8 s (at most 96 atoms) to 12 min (at most 200 atoms, 7 faces) on 16 vCPUs, summing to 20 min.", "r²SCAN+rVV10 relaxation in a fixed cell, 4 runs (6 k-points, spin-polarised, cell with vacuum): from 97 s (56 atoms, 7 steps) to 3.8 min (112 atoms, 5 steps) on 16 vCPUs (AMD EPYC), summing to 9.9 min.", "r²SCAN+rVV10 relaxation in a fixed cell, 2 runs (4 k-points, spin-polarised, cell with vacuum, 5 steps): 2.7 min (112 atoms) and 6.9 min (168 atoms) on 32 vCPUs (AMD EPYC).", "r²SCAN+rVV10 single point, 11 runs (spin-polarised): from 32 s (56 atoms, 3 k-points, cell with vacuum) to 3.9 min (112 atoms, 4 k-points, cell with vacuum) on 16 vCPUs (AMD EPYC), summing to 19 min.", "r²SCAN+rVV10 single point (168 atoms, 4 k-points, spin-polarised, cell with vacuum): 3.6 min on 32 vCPUs (AMD EPYC).", "r²SCAN+rVV10 single point with band energies, 4 runs (spin-polarised): from 20 s (56 atoms, 4 k-points, bands at 1 k-point) to 6.8 min (112 atoms, 12 k-points, bands at 14 k-points, cell with vacuum) on 16 vCPUs (AMD EPYC), summing to 14 min.", "r²SCAN+rVV10 single point with band energies (168 atoms, 4 k-points, bands at 10 k-points, spin-polarised, cell with vacuum): 5.9 min on 32 vCPUs (AMD EPYC).", "HSE06 single point with band energies (56 atoms, 4 k-points, bands at 2 k-points, spin-polarised): 2.4 min on 32 vCPUs (Intel Xeon).", "PBEsol+U single point (56 atoms, 2 k-points, spin-polarised): 79 s on 4 vCPUs (AMD EPYC).", "HSE06 single point (56 atoms, 4 k-points, spin-polarised): 12 min on 32 vCPUs (AMD EPYC).", "HSE06 single point, 2 runs (56 atoms, spin-polarised, cell with vacuum): 18 min (3 k-points) and 29 min (6 k-points) on 16 vCPUs.", "HSE06 single point, out of memory (112 atoms, 2 k-points, spin-polarised, cell with vacuum): 8 s on 16 vCPUs (AMD EPYC).", "Together these used 47 vCPU-hours.", "These runs were for 3 cuts of its faces together."]}}